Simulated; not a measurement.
{"formula": "CuTiPSe5", "space_group": "P-1", "property": "point defect", "of": {"defect": "As on Se's site", "site": ["Se", "2i", 0.0925, 0.0806, 0.2943]}, "method": {"name": "r²SCAN+rVV10 supercell at one k-point, searched from several starting structures in PBEsol, corrected for its size, and set against HSE06's band edges", "program": "VASP 6.6.1, with our DFT code for the band edges and the permittivity, and pydefect 0.10.1 for the correction", "known_error": "Twenty-four acceptors' levels were 0.26 eV from measured ones on average, and mostly too deep; formation energies were 0.5 eV off for Schottky and Frenkel pairs, nearly all in halides, and a like calculation of neutral oxygen vacancies was 0.8 eV off."}, "notes": ["Only the nearest neighbours are listed, so longer bonds may be left out.", "The remaining notes are on the crystal's structure and ground state.", "r²SCAN+rVV10 puts Cu's and Ag's filled d levels too high, so such a compound's gap is typically 0.6 to 1.1 eV too narrow, and can close."], "caution": "Some of these results are doubtful; see the notes after them.", "structure": {"cell": {"a": 7.29, "b": 7.202, "c": 15.276, "alpha": 78.32, "beta": 89.96, "gamma": 76.75}, "sites": [["Cu", "2i", 0.0355, 0.3471, 0.3714], ["Cu", "2i", 0.447, 0.732, 0.8628], ["Ti", "2i", 0.2256, 0.4997, 0.4998], ["Ti", "2i", 0.2727, 0.5028, 0.9999], ["P", "2i", 0.0649, 0.2148, 0.1554], ["P", "2i", 0.4636, 0.6578, 0.6478], ["Se", "2i", 0.0088, 0.4596, 0.8848], ["Se", "2i", 0.0616, 0.2289, 0.529], ["Se", "2i", 0.0925, 0.0806, 0.2943], ["Se", "2i", 0.1534, 0.8667, 0.9257], ["Se", "2i", 0.2516, 0.5549, 0.3283], ["Se", "2i", 0.275, 0.4438, 0.6717], ["Se", "2i", 0.3191, 0.1395, 0.0716], ["Se", "2i", 0.4122, 0.8996, 0.7113], ["Se", "2i", 0.4393, 0.7597, 0.4997], ["Se", "2i", 0.4754, 0.612, 0.1003]], "relaxed_in": "r²SCAN+rVV10", "starting_structure": "a guess, made by putting other elements into another crystal's structure, and relaxing or resizing it with learned potentials"}, "values": {"host_band_gap_eV": 0.93, "stable_charges": [1, 0], "further_charges_may_be_stable": true, "transition_levels": [{"charges": "+1/0", "above_valence_band_eV": 0.73, "below_conduction_band_eV": 0.21, "kind": "electron localised at the defect"}], "formation_energy_with_fermi_level_at_valence_band_top_eV": {"+1": 0.2, "0": 0.93}, "formation_energy_with_fermi_level_in_mid_gap_eV": 0.67, "growth_for_these_energies": {"favours_the_defect": "most", "chemical_potentials_from_elements_at_0_K_eV": {"As": -0.12, "Se": -0.15}, "in_equilibrium_with": ["solid TiSe₂ from the Materials Project", "solid As₂Se₃ from the Materials Project", "solid CuP₂Se from OQMD", "solid Cu₃PSe₄ from the Materials Project"]}, "unpaired_electrons": {"+1": 0, "0": 1}}, "ground_state": {"method": "r²SCAN+rVV10", "program": "our DFT code", "energy_above_hull_meV_per_atom": 0, "magnetic_order": "none"}, "notes_on_the_results": {"notes": ["Charges from +1 to −1 were calculated, in a supercell of 96 atoms whose images lie 11.4 Å apart. There, at one mean-value k-point, away from Γ, VASP relaxed ten defect structures with PBEsol, and then, with r²SCAN+rVV10, the best at each charge that the defect held. A relaxation stops, often at its first step in the second functional, once it is predicted to gain under 4 meV more in the first or 8 meV in the second, and that gain is counted. One that runs out of steps may have up to 50 meV left. The size correction (after Kumagai and Oba) uses a static permittivity of 6.7 to 19.0 by axis, from our DFT code's perturbation theory with r²SCAN. That functional gives this crystal a direct gap of only 0.40 eV, so the permittivity is a rough one, from a coarse k-mesh that avoids the points of high symmetry. Of three sites it is on the one that is lowest at a charge of −1, by 0.26 and 0.61 eV in PBEsol. Its other charges were started only there, and on another site its levels may differ. Of the ten sites that Se has, only three were calculated.", "Aligned by the mean electrostatic potential, HSE06's valence-band top lies 0.24 eV below r²SCAN+rVV10's, and its conduction-band bottom 0.32 eV above r²SCAN+rVV10's, whose gap is 0.37 eV with the supercell's settings. Unless it is said below, a deep level stays put while those edges move, so its depth changes by that edge's shift.", "At the level (+1/0) the electron is localised on a pair of Ti that were 3.27 Å apart. Its energy is taken from the orbital that it fills, in the distorted cell with that orbital empty, since r²SCAN would spread it out, and moves with the conduction-band bottom from r²SCAN to HSE06. It isn't known whether the defect can turn negative, since no starting structure put a second electron into the first one's distortion.", "At a charge of +1, it has 1 P at 2.37 Å, 1 Cu at 2.39 Å and 1 Se at 2.48 Å, where Se had 1 P at 2.14 Å and 1 Cu at 2.41 Å, and lies 0.6 Å off the site. At a charge of 0 the defect has the localised electron. It is shared by two Ti, which close from 3.27 to 3.09 Å and hold 40% of its orbital each.", "These further numbers aren't settled. The distortion that traps the electron costs 0.17 eV, so that its light would peak at 0.56 eV."]}, "run_times": {"this_property": ["Our DFT code, r²SCAN single point, 2 runs (32 atoms): 12 s (16 k-points) and 31 s (60 k-points) on 16 vCPUs (AMD EPYC).", "Our DFT code, r²SCAN single point with band energies, 3 runs (32 atoms): from 21 s (24 k-points, bands at 4 k-points) to 87 s (36 k-points, bands at 134 k-points) on 16 vCPUs, summing to 2.4 min.", "Our DFT code, HSE06 single point with band energies (32 atoms, 12 k-points, bands at 2 k-points): 5.8 min on 32 vCPUs (Intel Xeon).", "Our DFT code, HSE06 single point (32 atoms, 12 k-points): 4.2 min on 32 vCPUs (Intel Xeon).", "Our DFT code, r²SCAN DFPT permittivity and Born charges with their ground state (32 atoms, 12 k-points): 32 min on 16 vCPUs (AMD EPYC).", "Our DFT code, r²SCAN DFPT Γ-point phonons with their ground state (32 atoms, 12 k-points): 2.6 min on 16 vCPUs (AMD EPYC).", "pydefect, finite-size charge corrections, 17 runs: 2 to 4 s each on 4 vCPUs, summing to 43 s.", "Its runs, timed or not, include those on the perfect crystal, and any on an element, but not those behind its hull of competing phases."]}}